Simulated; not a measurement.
{"formula": "Rh2Se", "space_group": "Cmcm", "property": "orbital make-up of the electronic states", "method": {"name": "r²SCAN+rVV10, with Löwdin's projections of the states", "program": "our DFT code", "known_error": "In our tests on 61 crystals, our DFT code and VASP agreed within 0.05 eV on a centre and 1 point on a share nine times in ten, but another choice of orbitals often changes a share by 10 to 60% of itself, and typically moves a centre by 0.1 eV, or by 0.3 for an early metal's d and 0.7 for a metal's p."}, "notes": ["Our DFT code projects the states on free atoms' orbitals, made orthogonal by Löwdin's method, and our own script averages over energy, so counts and shares are approximate.", "A shell's centre is the mean energy of the middle 80% of its filled states, over all its element's atoms, and its marks are the means around their 10% and 90% points. Its count includes its share of the bonds, so a formally empty shell has one too.", "Energies are from the Fermi level, and states are counted down to −12 eV, or −17 for Se 4p. A shell may have gaps between its marks, so its centre is a mean and needn't be a level. Weight in a distant band can pull a mark far out, and the centre too.", "Densities of states are of both spins, and are converged to about 5%, except beside narrow peaks and in dips. Those at the Fermi level are averaged over about 0.1 eV, so beside a steep edge they take in its tail.", "The rest of the states lies in shells that aren't named, such as most elements' outer s, or in no orbital, as between the atoms. Most metals' empty p shells aren't projected on, so their neighbours' counts and shares take in part of that weight.", "These states are calculated without spin–orbit coupling, which would split Se 4p."], "values": {"filled_shells": {"Rh 4d": {"electrons_per_atom": 8.1, "centre_eV": -2.91, "lower_mark_eV": -5.5, "upper_mark_eV": -0.7}, "Se 4p": {"electrons_per_atom": 4.1, "centre_eV": -4.49, "lower_mark_eV": -6.2, "upper_mark_eV": -1.5}}, "states_at_the_fermi_level_per_eV_per_atom": 0.47, "mean_states_per_eV_per_atom_in_ranges_from_the_fermi_level": {"−1.5 to 0 eV": 1.02, "−0.3 to 0 eV": 0.74, "0 to 0.3 eV": 0.57, "0 to 1.5 eV": 0.75}, "shares_at_the_fermi_level_percent": {"Rh 4d": 88, "Se 4p": 8, "the rest": 4}, "states_at_the_fermi_level_per_eV_per_atom_of_its_element": {"Rh 4d": 0.62, "Se 4p": 0.12}}, "structure": {"cell": {"a": 3.713, "b": 14.761, "c": 3.949}, "sites": [["Rh", "4c", 0, 0.0605, 0.25], ["Rh", "4c", 0, 0.4299, 0.25], ["Se", "4c", 0, 0.6657, 0.25]], "relaxed_in": "r²SCAN+rVV10", "starting_structure": "a calculated one from the Alexandria database"}, "ground_state": {"method": "r²SCAN+rVV10", "program": "our DFT code", "energy_above_hull_meV_per_atom": 73, "magnetic_order": "none"}, "notes_on_the_results": {"notes": ["Within 1.5 eV of the Fermi level the density of states, per eV and atom and averaged over about 0.1 eV, is highest (1.46) at −1.45 eV. Within 1.5 eV of the Fermi level it is lowest (0.45) at +0.05 eV."]}, "run_times": {"this_property": ["Our DFT code, r²SCAN+rVV10 single point with density of states (6 atoms, 900 k-points, 5,508-point k-mesh for the density of states): 21 s on 16 vCPUs (AMD EPYC)."]}}